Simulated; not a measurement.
{"formula": "RbIF6", "space_group": "R-3", "property": "orbital make-up of the electronic states", "method": {"name": "r²SCAN, with Löwdin's projections of the states", "program": "our DFT code", "known_error": "In our tests on 61 crystals, our DFT code and VASP agreed within 0.05 eV on a centre and 1 point on a share nine times in ten, but another choice of orbitals often changes a share by 10 to 60% of itself, and typically moves a centre by 0.1 eV, or by 0.3 for an early metal's d and 0.7 for a metal's p."}, "notes": ["Our DFT code projects the states on free atoms' orbitals, made orthogonal by Löwdin's method, and our own script averages over energy, so counts and shares are approximate.", "A shell's centre is the mean energy of the middle 80% of its filled states, over all its element's atoms, and its marks are the means around their 10% and 90% points. Its count includes its share of the bonds, so a formally empty shell has one too.", "What a shell has below the lowest energy that is counted, as in the 2s bands of N, O and F, is left out, so its count can be short.", "Energies are from the valence-band top, and states are counted down to −12 eV, or −17 for Rb 4p. A shell may have gaps between its marks, so its centre is a mean and needn't be a level. Weight in a distant band can pull a mark far out, and the centre too.", "The shares of the highest filled and the lowest empty state are means over any states that are degenerate with them. Those within 0.3 eV can differ, since a flatter band nearby can outweigh that state.", "The rest of the states lies in shells that aren't named, such as most elements' outer s, or in no orbital, as between the atoms. Most metals' empty p shells aren't projected on, so their neighbours' counts and shares take in part of that weight.", "These states are calculated without spin–orbit coupling, which would split I 5p and Rb 4p.", "The remaining notes are on the crystal's structure and ground state.", "The gap of a halide in r²SCAN is typically 25 to 35% too narrow, by our tests.", "With spin–orbit coupling a gap in r²SCAN is usually too narrow, so it needn't be nearer the real one than the gap without."], "structure": {"cell": {"a": 7.73, "c": 7.822}, "sites": [["Rb", "3a", 0, 0, 0], ["I", "3b", 0, 0, 0.5], ["F", "18f", 0.0567, 0.2288, 0.6538]], "relaxed_in": "r²SCAN", "starting_structure": "a calculated one, made by putting other elements into a structure from the Materials Project or the Crystallography Open Database and relaxing it with the learned potential PET-OMat"}, "values": {"filled_shells": {"Rb 4p": {"electrons_per_atom": 6.0, "centre_eV": -8.07, "lower_mark_eV": -8.1, "upper_mark_eV": -7.7}, "I 5p": {"electrons_per_atom": 1.7, "centre_eV": -6.66, "lower_mark_eV": -6.8, "upper_mark_eV": -6.5}, "F 2p": {"electrons_per_atom": 5.5, "centre_eV": -3.41, "lower_mark_eV": -5.8, "upper_mark_eV": -2.2}}, "shares_within_0.3_eV_of_the_valence_band_top_percent": {"F 2p": 75, "the rest": 25}, "shares_within_0.3_eV_of_the_conduction_band_bottom_percent": {"I 5p": 59, "F 2p": 33, "the rest": 8}, "shares_of_the_highest_filled_state_percent": {"F 2p": 75, "the rest": 25}, "shares_of_the_lowest_empty_state_percent": {"I 5p": 58, "F 2p": 32, "the rest": 10}}, "ground_state": {"method": "r²SCAN", "program": "our DFT code", "energy_above_hull_meV_per_atom": 9, "magnetic_order": "none"}, "notes_on_the_results": {"notes": ["The highest energy at which Rb 4p holds most of the states is −7.96 eV, and the next band begins 1.10 eV above that."]}, "run_times": {"this_property": ["Our DFT code, r²SCAN single point with density of states (8 atoms, 5×5×5 k-mesh, 11×11×11 k-mesh for the density of states): 15 s on 16 vCPUs (Intel Xeon)."]}}